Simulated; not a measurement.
{"formula": "Y2CoRh", "space_group": "P4/mmm", "property": "orbital make-up of the electronic states", "method": {"name": "r²SCAN, with Löwdin's projections of the states", "program": "our DFT code", "known_error": "In our tests on 61 crystals, our DFT code and VASP agreed within 0.05 eV on a centre and 1 point on a share nine times in ten, but another choice of orbitals often changes a share by 10 to 60% of itself, and typically moves a centre by 0.1 eV, or by 0.3 for an early metal's d and 0.7 for a metal's p."}, "notes": ["Our DFT code projects the states on free atoms' orbitals, made orthogonal by Löwdin's method, and our own script averages over energy, so counts and shares are approximate.", "A shell's centre is the mean energy of the middle 80% of its filled states, over all its element's atoms, and its marks are the means around their 10% and 90% points. Its count includes its share of the bonds, so a formally empty shell has one too.", "Energies are from the Fermi level, and states are counted down to −12 eV, or −17 for Y 4d. A shell may have gaps between its marks, so its centre is a mean and needn't be a level. Weight in a distant band can pull a mark far out, and the centre too.", "Densities of states are of both spins, and are converged to about 5%, except beside narrow peaks and in dips. Those at the Fermi level are averaged over about 0.1 eV, so beside a steep edge they take in its tail.", "The rest of the states lies in shells that aren't named, such as most elements' outer s, or in no orbital, as between the atoms. Most metals' empty p shells aren't projected on, so their neighbours' counts and shares take in part of that weight.", "The d shell of Y is wide enough to take in part of the neighbours' states, so its weight in the filled states and at the Fermi level can be too high.", "The remaining notes are on the crystal's structure and ground state.", "r²SCAN puts the magnetic metals Cr, Fe and Co too low in energy beside many of their compounds, so one that has been made can seem unstable, most of all where that element is among its competing phases.", "r²SCAN can give a metal moments that are too large, or that the real one lacks, and can choose the wrong order."], "values": {"filled_shells": {"Y 4d": {"electrons_per_atom": 2.1, "centre_eV": -2.06, "lower_mark_eV": -3.5, "upper_mark_eV": -0.6}, "Co 3d": {"electrons_per_atom": 7.8, "centre_eV": -1.71, "lower_mark_eV": -2.9, "upper_mark_eV": -0.8}, "Rh 4d": {"electrons_per_atom": 8.4, "centre_eV": -2.36, "lower_mark_eV": -3.3, "upper_mark_eV": -1.3}}, "states_at_the_fermi_level_per_eV_per_atom": 0.36, "mean_states_per_eV_per_atom_in_ranges_from_the_fermi_level": {"−1.5 to 0 eV": 1.05, "−0.3 to 0 eV": 0.36, "0 to 0.3 eV": 0.34, "0 to 1.5 eV": 0.55}, "shares_at_the_fermi_level_percent": {"Y 4d": 40, "Rh 4d": 22, "Co 3d": 13, "the rest": 25}, "states_at_the_fermi_level_per_eV_per_atom_of_its_element": {"Y 4d": 0.29, "Co 3d": 0.19, "Rh 4d": 0.32}}, "structure": {"cell": {"a": 3.401, "c": 6.819}, "sites": [["Y", "2g", 0, 0, 0.2481], ["Co", "1c", 0.5, 0.5, 0], ["Rh", "1d", 0.5, 0.5, 0.5]], "relaxed_in": "r²SCAN", "starting_structure": "a calculated one from the Alexandria database"}, "ground_state": {"method": "r²SCAN", "program": "our DFT code", "energy_above_hull_meV_per_atom": 48, "magnetic_order": "ferrimagnetic"}, "notes_on_the_results": {"notes": ["Within 1.5 eV of the Fermi level the density of states, per eV and atom and averaged over about 0.1 eV, is highest (1.97) at −0.95 eV. It stays above half of that from −1.38 to −0.63 eV. Within 1.5 eV of the Fermi level it is lowest (0.33) at −0.05 eV."]}, "run_times": {"this_property": ["Our DFT code, r²SCAN single point with density of states (4 atoms, 500 k-points, 3,610-point k-mesh for the density of states, spin-polarised): 54 s on 4 vCPUs (AMD EPYC)."]}}